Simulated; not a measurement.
{"formula": "NiIrCu14", "space_group": "Amm2", "property": "orbital make-up of the electronic states", "method": {"name": "r²SCAN, with Löwdin's projections of the states", "program": "our DFT code", "known_error": "In our tests on 61 crystals, our DFT code and VASP agreed within 0.05 eV on a centre and 1 point on a share nine times in ten, but another choice of orbitals often changes a share by 10 to 60% of itself, and typically moves a centre by 0.1 eV, or by 0.3 for an early metal's d and 0.7 for a metal's p."}, "notes": ["Our DFT code projects the states on free atoms' orbitals, made orthogonal by Löwdin's method, and our own script averages over energy, so counts and shares are approximate.", "A shell's centre is the mean energy of the middle 80% of its filled states, over all its element's atoms, and its marks are the means around their 10% and 90% points. Its count includes its share of the bonds, so a formally empty shell has one too.", "Energies are from the Fermi level, and states are counted down to −12 eV. A shell may have gaps between its marks, so its centre is a mean and needn't be a level. Weight in a distant band can pull a mark far out, and the centre too.", "Densities of states are of both spins, and are converged to about 5%, except beside narrow peaks and in dips. Those at the Fermi level are averaged over about 0.1 eV, so beside a steep edge they take in its tail.", "The rest of the states lies in shells that aren't named, such as most elements' outer s, or in no orbital, as between the atoms. Most metals' empty p shells aren't projected on, so their neighbours' counts and shares take in part of that weight.", "These states are calculated without spin–orbit coupling, which would split Ir 5d."], "caution": "The crystal's structure or ground state is in some doubt; see the notes after the results.", "values": {"filled_shells": {"Ni 3d": {"electrons_per_atom": 8.9, "centre_eV": -1.56, "lower_mark_eV": -3.8, "upper_mark_eV": -0.4}, "Ir 5d": {"electrons_per_atom": 8.3, "centre_eV": -2.88, "lower_mark_eV": -5.4, "upper_mark_eV": -0.5}, "Cu 3d": {"electrons_per_atom": 9.8, "centre_eV": -2.97, "lower_mark_eV": -4.6, "upper_mark_eV": -1.6}}, "states_at_the_fermi_level_per_eV_per_atom": 0.47, "mean_states_per_eV_per_atom_in_ranges_from_the_fermi_level": {"−1.5 to 0 eV": 0.83, "−0.3 to 0 eV": 0.52, "0 to 0.3 eV": 0.42, "0 to 1.5 eV": 0.3}, "shares_at_the_fermi_level_percent": {"Cu 3d": 26, "Ni 3d": 19, "Ir 5d": 17, "the rest": 38}, "states_at_the_fermi_level_per_eV_per_atom_of_its_element": {"Ni 3d": 1.44, "Ir 5d": 1.25, "Cu 3d": 0.14}}, "structure": {"cell": {"a": 8.299, "b": 5.082, "c": 8.803}, "sites": [["Ni", "2a", 0, 0, 0], ["Ir", "2a", 0, 0, 0.4978], ["Cu", "2b", 0.5, 0, 0.1645], ["Cu", "2b", 0.5, 0, 0.665], ["Cu", "4c", 0.2493, 0, 0.8313], ["Cu", "4c", 0.2537, 0, 0.3298], ["Cu", "4d", 0, 0.2488, 0.2475], ["Cu", "4e", 0.5, 0.2488, 0.9137], ["Cu", "8f", 0.2525, 0.2475, 0.081]], "relaxed_in": "r²SCAN", "starting_structure": "a calculated one from the Alexandria database"}, "ground_state": {"method": "r²SCAN", "program": "our DFT code", "energy_above_hull_meV_per_atom": 33, "magnetic_order": "antiferromagnetic", "kind_of_order_is_decided_in_this_method": false}, "notes_on_the_results": {"notes": ["Within 1.5 eV of the Fermi level the density of states, per eV and atom and averaged over about 0.1 eV, is highest (1.38) at the lower end of that range. Within 1.5 eV of the Fermi level it is lowest (0.22) at +0.90 eV.", "The remaining notes are on the crystal's structure and ground state.", "The magnetic order is undecided, since the lowest states are too close to rank with confidence. Only some starts reach its moments, and DFT often gives such a metal moments that the real one lacks, so this one's may not be real."]}, "run_times": {"this_property": ["Our DFT code, r²SCAN single point with density of states, 3 runs (32 atoms, 900-point k-mesh for the density of states, spin-polarised): from 36 min (192 k-points) to 93 min (576 k-points) on 16 vCPUs (Intel Xeon), summing to 2.8 h."]}}